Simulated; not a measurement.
{"formula": "V2O3(SeO4)2", "space_group": "C2/c", "property": "Seebeck coefficient against doping and temperature", "of": {"carriers": "electrons"}, "method": {"name": "Boltzmann equation at a constant relaxation time, on HSE06's bands with spin–orbit coupling, as our own script fitted them to its levels and r²SCAN's", "program": "The DFT code and BoltzTraP2 26.3.1", "known_error": "In our only tests with gaps over 1 eV in r²SCAN, on three oxides and TiCoSb, whose gaps reach 2.2 eV, it fell short of all 14 measured coefficients, typically by a third."}, "notes": ["BoltzTraP2 interpolated the bands from 95 k-points that symmetry leaves distinct, and misses further points near the edges by about 2 meV.", "Each mass is that of one parabolic band with as many electrons and the same conductivity or Seebeck coefficient.", "The values without an axis are for grains of all orientations side by side. In so low a symmetry the axes are the conductivity's principal ones, which are found anew at each doping and temperature.", "While one sign of carrier conducts, the coefficient depends on how the relaxation time changes with energy, and not on its length. The second set of values has scattering in proportion to the density of states, which in doped crystals missed measurements by more, nearly always falling short, and sometimes had the wrong sign.", "The highest power factor is sought among the dopings of 10¹⁷ to 10²¹ per cm³ that give the coefficient the carriers' own sign, and leave the Fermi level within 0.5 eV of the gap.", "Doping only moves the Fermi level in the static crystal's bands, which is crude at 10²¹ per cm³. Phonon drag and polarons are left out, and whether the crystal can be so doped or so heated isn't calculated.", "The remaining notes are on the crystal's structure and ground state.", "In our tests on thirteen oxides of pentavalent V, the gap in r²SCAN was from 13% narrower than the measured one to 30% wider, and more often wider."], "caution": "Some of these results are doubtful; see the notes after them.", "structure": {"cell": {"a": 15.398, "b": 5.567, "c": 9.815, "beta": 111.54}, "sites": [["V", "8f", 0.1214, 0.0863, 0.2933], ["Se", "8f", 0.1467, 0.3647, 0.5995], ["O", "4e", 0, 0.1123, 0.25], ["O", "8f", 0.0909, 0.4059, 0.1254], ["O", "8f", 0.0956, 0.1095, 0.6181], ["O", "8f", 0.1474, 0.3634, 0.4306], ["O", "8f", 0.1514, 0.1157, 0.9113], ["O", "8f", 0.2445, 0.151, 0.2805]], "relaxed_in": "r²SCAN", "starting_structure": "a calculated one from the Materials Project"}, "values": {"net_doping_per_cm3": [1e+18, 1e+19, 1e+20, 1e+21], "seebeck_coefficient_microvolt_per_K": {"300 K": [-630, -433, -243, -92], "600 K": [-720, -522, -325, -137], "900 K": [-758, -560, -362, -164]}, "seebeck_coefficient_with_scattering_by_density_of_states_microvolt_per_K": {"300 K": [-554, -357, -169, -33], "600 K": [-653, -455, -259, -79], "900 K": [-706, -508, -310, -117]}, "seebeck_coefficient_by_axis_microvolt_per_K": {"best conducting": {"300 K": [-635, -438, -248, -96], "600 K": [-724, -526, -329, -139], "900 K": [-760, -561, -363, -165]}, "second": {"300 K": [-630, -432, -243, -93], "600 K": [-722, -524, -327, -139], "900 K": [-761, -563, -365, -168]}, "third": {"300 K": [-592, -394, -200, -35], "600 K": [-675, -477, -280, -97], "900 K": [-731, -532, -335, -146]}}, "conductivity_over_relaxation_time_1e18_per_ohm_m_s": {"300 K": [0.013, 0.12, 1.2, 9.5], "600 K": [0.0086, 0.086, 0.84, 6.9], "900 K": [0.0058, 0.058, 0.57, 4.8]}, "conductivity_over_relaxation_time_by_axis_1e18_per_ohm_m_s": {"best conducting": {"300 K": [0.028, 0.28, 2.7, 23], "600 K": [0.02, 0.2, 2.0, 16], "900 K": [0.014, 0.14, 1.3, 11]}, "second": {"300 K": [0.0059, 0.059, 0.57, 4.5], "600 K": [0.0041, 0.041, 0.4, 3.3], "900 K": [0.0028, 0.028, 0.27, 2.3]}, "third": {"300 K": [0.0036, 0.036, 0.33, 1.5], "600 K": [0.0017, 0.017, 0.16, 1.0], "900 K": [0.00097, 0.0096, 0.093, 0.7]}}, "fermi_level_above_the_conduction_band_bottom_eV": {"300 K": [-0.12, -0.06, 0.0, 0.1], "600 K": [-0.32, -0.2, -0.08, 0.06], "900 K": [-0.54, -0.36, -0.18, 0.01]}, "conductivity_mass_in_electron_masses": {"300 K": [2.2, 2.3, 2.3, 3.0], "600 K": [3.3, 3.3, 3.3, 4.1], "900 K": [4.9, 4.9, 5.0, 5.9]}, "seebeck_mass_in_electron_masses": {"300 K": [2.9, 2.9, 3.0, 3.3], "600 K": [2.9, 2.9, 2.9, 2.7], "900 K": [2.6, 2.6, 2.6, 2.3]}, "highest_power_factor_over_relaxation_time_1e10_W_per_m_K2_s": {"300 K": 9.3, "600 K": 14, "900 K": 13}, "doping_at_that_power_factor_per_cm3": {"300 K": 4e+20, "600 K": 6e+20, "900 K": 7e+20}, "seebeck_coefficient_at_that_power_factor_microvolt_per_K": {"300 K": -138, "600 K": -183, "900 K": -194}, "gap_of_these_bands_eV": 3.73}, "ground_state": {"method": "r²SCAN", "program": "dft", "energy_above_hull_meV_per_atom": 28, "magnetic_order": "none"}, "notes_on_the_results": {"notes": ["The bands are r²SCAN's, corrected by a fit to HSE06's own levels at 48 k-points. Near the edges the fit misses a point that is left out of it by about 8 meV, on average.", "The bands have a gap of 3.73 eV, against a gap of 2.45 eV in r²SCAN with spin–orbit coupling.", "Within 0.3 eV of their bottom, the conduction bands have minima at the zone-boundary point k = (1, 0, 0) (one valley) and at the zone-boundary point k = (1, 0, −0.5) (one valley, 0.07 eV higher). Here k is in the reciprocal axes of the conventional cell. Near the valence band's top the fit misses one of HSE06's own levels by 32 meV. Valleys with a barrier of under 15 meV between them count as one."]}, "run_times": {"this_property": ["r²SCAN+SOC single point with band energies, 4 runs (30 atoms, 30 k-points): from 22 s (bands at 6 k-points) to 56 s (bands at 42 k-points) on 16 vCPUs (AMD EPYC), summing to 2.9 min.", "Gaussian-process model of a hybrid's correction to the bands, 4 runs: 1 to 2 s each on 4 vCPUs (AMD EPYC), summing to 5 s.", "HSE06+SOC single point with band energies, 7 runs (30 atoms, 12 k-points, bands at 6 k-points, light settings): 73 s to 1.7 min each on 32 vCPUs (AMD EPYC), summing to 9.9 min.", "BoltzTraP2, band interpolation and Boltzmann transport (30 atoms, 27 bands, 95 irreducible k-points): 5 s on 4 vCPUs (AMD EPYC).", "BoltzTraP2, band interpolation and search for valleys (30 atoms, 27 bands, 95 irreducible k-points): 2 s on 4 vCPUs (AMD EPYC).", "Together these used 6.1 vCPU-hours."]}}